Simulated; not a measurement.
{"fragment": "AlH(CH3)2", "formula": "AlC2H7", "covered_by": "Br*, 12 in the cell, or 8.6 a nm²", "face": "Al₃Ti(110)", "about": "Part of a network of reactions for the thermal atomic layer deposition of Al3Ti on itself. The slab was cut from the crystal at rev-vdW-DF2's lattice (a = 3.833, c = 8.610 Å), and is 8.1 Å thick, with its lowest 57% of atoms held and Al outermost. In rev-vdW-DF2 it had the lowest surface energy of 23 endings of 9 low-index faces that aren't polar, each in its smallest cell, at chemical potentials midway between those of the film's equilibria with its two neighbouring solids. In rev-vdW-DF2's tests of this slab with Cl, CO and an adatom, a finer k-mesh than the energies' moved an energy of adsorption by up to 0.03 eV (1.9%), a wider cell (where the site was the same) by 0.007 eV (0.5%), and more held layers by 0.07 eV (4.5%), where the percentages are of those energies' mean size.", "method": "Plane-wave PAW DFT in our DFT code. rev-vdW-DF2 made the structures and vibrations, from starts that learned potentials proposed, and r²SCAN+rVV10, optB88-vdW and RPBE are single points on those structures. optB88-vdW is close kin to rev-vdW-DF2, so their agreement shows little. RPBE has no dispersion, so it binds large fragments too weakly, to the slab and to each other. A star marks what is adsorbed. Energies are electronic, with no zero-point energy unless they say so. PET-MAD ran with D3 dispersion. The slab is Al66Ti18, with its lowest 48 atoms held, in a cell of 1.40 nm² by 27.5 Å, with a dipole correction. Its k-mesh is 2×2 shifted for structures and 3×3 shifted for energies, which are extrapolated from a Gaussian smearing of 0.2 eV. Each energy had a search for lower electronic states. rev-vdW-DF2's also tested for a magnet, and the other methods have spin only where it found one. In a bond or a structure the slab's atoms are marked (s) and the layer's (l), and z is from the slab's highest atom under the layer alone. Atoms count as bonded within 1.22 times the sum of their covalent radii plus 0.1 Å, and hollows of different stacking aren't told apart. Wavenumbers are with the slab held still, so by the reduced mass the stretch of a bond to one of its atoms is too low, by up to about half where that atom is much the lighter. The layer is held still too, so the stretch of a heavy atom's bond to one of its light atoms can be several times too low. The layer's copies are spectators, and whatever the equation names is added to them. Every structure has that same count, which stay whole on the slab but are arranged anew, and its energy is taken against the layer alone, as its own search arranged it, which needn't be the lowest way. What is added can squeeze the spectators into the rest of a small cell, which can cost more than on a wide face at this coverage. Only a metal atom that is added, bare or in a complex, may bond to spectators, and not if one of its ligands is their like. Any other bond to one counts as another species, and so as another step. Whether such a layer would form, or last at a process's temperature, isn't tested here.", "the_layer_alone_in_rev-vdW-DF2": {"copies_by_their_bonds": {"Br to 2 Al and 1 Ti": 5, "Br to 1 Al": 4, "Br to 2 Al": 3}, "it_rebuilds_the_face": "It moves atoms of the slab by up to about 1.6 Å."}, "known_errors": ["Against 9 binding energies of H, O and small molecules on Ru, Rh and Ir, derived from measurements, the mean absolute error was 0.33 eV (29% of the mean size) in rev-vdW-DF2, 0.49 (43%) in r²SCAN+rVV10, 0.33 (29%) in optB88-vdW and 0.29 (25%) in RPBE. In rev-vdW-DF2, all of them were too strong. RPBE's error is mostly that of NH₃ and two alkanes, which it binds too weakly or not at all. In rev-vdW-DF2, 7 differences between them of over 0.2 eV (0.61 on average) were 25% off, and 100% had the right sign. So rev-vdW-DF2 missed our pass mark (0.2 eV and 25%, with differences under 50% off and 85% right in sign). Trends between faces are barely tested. No measured case had a halogen, a precursor or a large ligand, or was on Mo or a compound.", "In all 26 whole reactions that were checked against tabulated enthalpies (of metal halides, carbonyls and RuO₄), all four methods put the way from the gaseous precursor to the film too far uphill, by a mean 1.6 to 1.9 eV a molecule (47% to 57% of the mean size). Their spread doesn't show this error, and how it's shared among the steps is unknown.", "That check is of clean faces. Among spectators only two values were checked, water's binding among O on Ru and CO's barrier to burning among O on Rh (with 0.44 of a layer, against the measured 0.5), and the mean absolute error was 0.18 eV (20% of the mean size) in rev-vdW-DF2, 0.33 (37%) in r²SCAN+rVV10, 0.18 (21%) in optB88-vdW and 0.27 (30%) in RPBE. These are too few for a pass.", "A lower arrangement may exist. A fragment that is no step's reactant has seldom had such a start.", "Of 161 random states and tops on covered faces, a search twice as long from another seed found one lower by over 0.1 eV for 29 (18%), by 1.12 eV at most, and only a higher one for 25. It found one for 1 of the 2 that had none.", "In 14 random cases with no spin in the narrower cells, VASP's r²SCAN+rVV10 gave the saddles' heights over their two ends within 0.008 eV of this program's on average (1.0% of their mean size), and 0.04 eV at worst."], "search": "The learned potential PET-MAD relaxed 112 starts, and then 96 changes to the lowest. The starts brought the free molecule down onto the layer or into a hole in it, or took its poses from the clean face, so a lower form may lie behind a barrier. Some were set aside, as one of the slab's atoms left its site (30 starts); a spectator rose out of contact with the slab (11 starts); it broke up (2 starts). Another learned potential relaxed the lowest again. DFT relaxed 4 of the proposed structures.", "reaction": "AlH(CH3)2(g) → AlH(CH3)2*", "its_energy_eV": {"covered": {"rev-vdW-DF2": -0.95, "r²SCAN+rVV10": -0.97, "optB88-vdW": -1.01, "RPBE": 0.08, "range": "1.09 eV, 145% of their mean size (0.06 eV without RPBE)", "signs": "differ, but only by RPBE's"}, "clean": {"rev-vdW-DF2": -1.48, "r²SCAN+rVV10": -1.7, "optB88-vdW": -1.43, "RPBE": -0.81}}, "rise_from_the_clean_face_eV": {"rev-vdW-DF2": 0.54, "r²SCAN+rVV10": 0.74, "optB88-vdW": 0.42, "RPBE": 0.89, "range": "0.47 eV, 73% of their mean size (0.32 eV without RPBE)", "signs": "agree"}, "in_rev-vdW-DF2": {"bonded": "H to 1 Al; Al to a spectator's Br", "bonded_on_the_clean_face": "Al to 2 Al and 1 Ti; C to 1 Al; H to 1 Al", "bonds_to_the_slab_Å": {"H10–Al(s)": [1.69]}, "own_bonds_Å": {"Al1–C2": 1.96, "Al1–C6": 1.96, "Al1–H10": 1.75}, "bader_charge_e": 0.02, "bader_charges_e": {"Al1": 2.22, "C2": -0.72, "C6": -0.72}, "work_function_eV": {"the_layer_alone": 5.46, "with_it": 5.2}, "wavenumbers_cm-1": "52 91 101 120 132 136 142 164 214 549 561 606 635 685 700 704 839 1180 1185 1393 1398 1400 1401 1733 2932 2935 3002 3003 3031 3033", "to_the_nearest_spectators_Å": ["Al1–Br(l) 2.62", "H8–Br(l) 2.92", "H5–Br(l) 3.01"], "structure_Å": "Al1 0.00 0.00 2.52; C2 -1.19 -1.27 3.41; H3 -2.06 -0.75 3.85; H4 -0.64 -1.76 4.23; H5 -1.57 -2.06 2.75; C6 0.95 1.52 3.31; H7 0.63 1.61 4.36; H8 0.72 2.48 2.82; H9 2.04 1.39 3.30; H10 -0.24 0.09 0.79; Al(s) -0.13 0.06 -0.89; Br(l) 1.94 -1.67 1.96; Br(l) 1.87 4.60 1.18; Br(l) -0.99 -4.54 1.14"}, "notes": ["AlH(CH3)2* is bound differently on the clean face (Al to 2 Al and 1 Ti; C to 1 Al; H to 1 Al), so the two faces' values are of unlike states."], "doubts": ["Some of these results are doubtful; see the notes after them."], "notes_on_the_results": {"doubts": ["AlH(CH3)2*, with the layer, moves an atom of the slab by about 1.66 Å, so it doesn't simply lie on the face as that was cut.", "In rev-vdW-DF2 1 of 4 starts of AlH(CH3)2* didn't stay as they were. The lowest of those moved an atom of the surface by 2.8 Å, 0.31 eV below the given state, which may be short-lived.", "In rev-vdW-DF2 2 of 6 starts of AlH(CH3)2* on the clean face didn't stay as they were. The lowest of those became AlH(CH3)* + CH3*, 0.03 eV below the given state, which may be short-lived."]}, "run_times": ["a search for a fragment's layers with the learned potential PET-MAD (102 atoms): 3,345 s on 16 vCPUs (AMD EPYC).", "anneals by molecular dynamics, and relaxations with a learned potential, and not DFT (96 atoms): 150 s on one shared H100.", "relaxations with a learned potential, and not DFT, 2 runs (96 to 106 atoms): 1 to 3 s each on one shared H100.", "rev-vdW-DF2 relaxation of a slab in our DFT code, 9 runs (96 to 106 atoms): 72 to 591 s each on 16 vCPUs (AMD EPYC, Intel Xeon).", "rev-vdW-DF2 single point on a slab in our DFT code, with a search for lower electronic states, 6 runs (96 to 106 atoms): 21 to 327 s each on 16 vCPUs (AMD EPYC, Intel Xeon).", "a search for a fragment's poses with the learned potential PET-MAD (94 atoms): 1,845 s on 16 vCPUs (Intel Xeon).", "a search for a fragment's poses among spectators with the learned potential PET-MAD (106 atoms): 1,022 s on 16 vCPUs (Intel Xeon).", "r²SCAN+rVV10 single point on a slab in our DFT code, with a search for lower electronic states, 3 runs (96 to 106 atoms): 123 to 211 s each on 16 vCPUs (AMD EPYC, Intel Xeon).", "optB88-vdW single point on a slab in our DFT code, with a search for lower electronic states, 3 runs (96 to 106 atoms): 40 to 78 s each on 16 vCPUs (AMD EPYC, Intel Xeon).", "RPBE single point on a slab in our DFT code, with a search for lower electronic states, 3 runs (96 to 106 atoms): 28 to 38 s each on 16 vCPUs (AMD EPYC).", "rev-vdW-DF2 force constants of an adsorbate by finite differences in our DFT code, 2 runs (106 atoms): 369 to 551 s each on 16 vCPUs (AMD EPYC, Intel Xeon)."]}